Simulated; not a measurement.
{"formula": "Mg2MnPd4Sb", "space_group": "R-3m", "property": "orbital make-up of the electronic states", "method": {"name": "r²SCAN, with Löwdin's projections of the states", "program": "our DFT code", "known_error": "In our tests on 61 crystals, our DFT code and VASP agreed within 0.05 eV on a centre and 1 point on a share nine times in ten, but another choice of orbitals often changes a share by 10 to 60% of itself, and typically moves a centre by 0.1 eV, or by 0.3 for an early metal's d and 0.7 for a metal's p."}, "notes": ["Our DFT code projects the states on free atoms' orbitals, made orthogonal by Löwdin's method, and our own script averages over energy, so counts and shares are approximate.", "A shell's centre is the mean energy of the middle 80% of its filled states, over all its element's atoms, and its marks are the means around their 10% and 90% points. Its count includes its share of the bonds, so a formally empty shell has one too.", "Energies are from the Fermi level, and states are counted down to −12 eV, or −17 for Sb 5s and Sb 5p. A shell may have gaps between its marks, so its centre is a mean and needn't be a level. Weight in a distant band can pull a mark far out, and the centre too.", "Densities of states are of both spins, and are converged to about 5%, except beside narrow peaks and in dips. Those at the Fermi level are averaged over about 0.1 eV, so beside a steep edge they take in its tail.", "These states are calculated without spin–orbit coupling, which would split Sb 5p.", "The remaining notes are on the crystal's structure and ground state.", "r²SCAN can give a metal moments that are too large, or that the real one lacks, and can choose the wrong order."], "caution": "Some of these results are doubtful; see the notes after them.", "structure": {"cell": {"a": 4.497, "c": 22.213}, "sites": [["Mg", "6c", 0, 0, 0.2531], ["Mn", "3a", 0, 0, 0], ["Pd", "6c", 0, 0, 0.1226], ["Pd", "6c", 0, 0, 0.3735], ["Sb", "3b", 0, 0, 0.5]], "relaxed_in": "r²SCAN", "starting_structure": "a calculated one from the Alexandria database"}, "values": {"filled_shells": {"Mn 3d": {"electrons_per_atom": 5.4, "centre_eV": -3.4, "lower_mark_eV": -4.8, "upper_mark_eV": -1.8}, "Pd 4d": {"electrons_per_atom": 9.5, "centre_eV": -3.33, "lower_mark_eV": -4.9, "upper_mark_eV": -1.9}, "Sb 5s": {"electrons_per_atom": 1.6, "centre_eV": -10.27, "lower_mark_eV": -11.5, "upper_mark_eV": -2.9}, "Sb 5p": {"electrons_per_atom": 3.8, "centre_eV": -4.19, "lower_mark_eV": -6.5, "upper_mark_eV": -0.6}}, "states_at_the_fermi_level_per_eV_per_atom": 0.29, "mean_states_per_eV_per_atom_in_ranges_from_the_fermi_level": {"−1.5 to 0 eV": 0.39, "−0.3 to 0 eV": 0.31, "0 to 0.3 eV": 0.28, "0 to 1.5 eV": 0.33}, "shares_at_the_fermi_level_percent": {"Pd 4d": 27, "Sb 5p": 16, "Mn 3d": 9, "Sb 5s": 4, "the rest": 44}, "states_at_the_fermi_level_per_eV_per_atom_of_its_element": {"Mn 3d": 0.21, "Pd 4d": 0.16, "Sb 5s": 0.087, "Sb 5p": 0.36}}, "ground_state": {"method": "r²SCAN", "program": "our DFT code", "energy_above_hull_meV_per_atom": 35, "magnetic_order": "antiferromagnetic"}, "notes_on_the_results": {"notes": ["Within 1.5 eV of the Fermi level the density of states, per eV and atom and averaged over about 0.1 eV, is highest (0.57) at −0.80 eV. It stays above half of that from −1.13 to −0.08 eV. Within 1.5 eV of the Fermi level it is lowest (0.26) at +0.05 eV.", "The rest of the states lies in shells that aren't named, such as most elements' outer s, or in no orbital, as between the atoms. At the Fermi level it is so large that the named shells are a poor description. Most metals' empty p shells aren't projected on, so their neighbours' counts and shares take in part of that weight."]}, "run_times": {"this_property": ["Our DFT code, r²SCAN single point with density of states (16 atoms, 9×9×9 k-mesh, 17×17×17 k-mesh for the density of states, spin-polarised): 5.0 min on 16 vCPUs (AMD EPYC)."]}}